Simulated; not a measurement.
{"formula": "Ba2GdCu3O7", "space_group": "Pmmm", "property": "plasma frequency and Fermi velocity", "method": {"name": "r²SCAN", "program": "The DFT code and BoltzTraP2 26.3.1", "known_error": "In our tests on 28 metals, its plasma frequencies missed the measured ones by 13% in the median and were mostly too high, most of all in the magnets Fe and FeSn, at 1.7 and 2.6 times the measured."}, "notes": ["BoltzTraP2 interpolated the bands from 277 irreducible k-points. The sums over the Fermi surface are at 300 K, without spin–orbit coupling. The plasma frequency is Drude's, unscreened. All electrons are taken to have one mean free path λ, which isn't calculated. Correlations that make electrons heavier are left out.", "These are the figures of the magnetic order that is given, and can change much with that order.", "The remaining notes are on the crystal's structure and ground state.", "Without a U, r²SCAN can turn an insulating oxide or halide with moments into a metal.", "r²SCAN can give a metal moments that are too large, or that the real one lacks, and can choose the wrong order."], "structure": {"cell": {"a": 3.838, "b": 3.88, "c": 11.662}, "sites": [["Ba", "2q", 0, 0, 0.3187], ["Gd", "1a", 0, 0, 0], ["Cu", "1h", 0.5, 0.5, 0.5], ["Cu", "2t", 0.5, 0.5, 0.1479], ["O", "1d", 0.5, 0, 0.5], ["O", "2r", 0, 0.5, 0.1254], ["O", "2s", 0.5, 0, 0.1253], ["O", "2t", 0.5, 0.5, 0.3416]], "relaxed_in": "r²SCAN", "starting_structure": "a calculated one from the Materials Project"}, "values": {"plasma_frequency_eV": 2.18, "rms_fermi_velocity_1e5_m_per_s": 3.53, "resistivity_times_mean_free_path_1e-16_ohm_m2": 38.1, "lowest_plasma_frequency_eV": 0.5, "highest_plasma_frequency_eV": 3.28, "resistivity_times_mean_free_path_along_best_axis_1e-16_ohm_m2": 17.9, "resistivity_times_mean_free_path_along_worst_axis_1e-16_ohm_m2": 561}, "ground_state": {"method": "r²SCAN", "program": "dft", "energy_above_hull_meV_per_atom": 6, "magnetic_order": "antiferromagnetic"}, "notes_on_the_results": {"notes": ["The plasma frequency is 3.28 eV along b, 1.82 along a and 0.50 along c, with a root mean square of 2.18. On their own k-mesh, these sums have 0.20 states per eV and atom at the Fermi level.", "The resistivity times λ is 17.9 × 10⁻¹⁶ Ω m² along b, 47.2 along a and 561 along c, with a harmonic mean of 38.1."]}, "run_times": {"this_property": ["r²SCAN single point with band energies, 7 runs (26 atoms, 243 k-points, spin-polarised): from 84 s (bands at 50 k-points) to 2.8 min (bands at 277 k-points) on 16 vCPUs (AMD EPYC), summing to 16 min.", "BoltzTraP2, band interpolation and Boltzmann transport, 3 runs (26 atoms, 16 bands): from 4 s (50 irreducible k-points) to 6 s (277 irreducible k-points) on 4 vCPUs (AMD EPYC), summing to 15 s.", "Together these used 4.3 vCPU-hours."]}}